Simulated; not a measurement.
{"formula": "CuSCN", "space_group": "R3m", "property": "point defect", "of": {"defect": "Mg on Cu's site"}, "method": {"name": "r²SCAN supercell at one k-point, searched from several starting structures in PBEsol, corrected for its size, and set against HSE06's band edges", "program": "VASP 6.6.1, with our DFT code for the band edges and the permittivity, and pydefect 0.10.1 for the correction", "known_error": "Twenty donors' levels were 0.15 eV from measured ones on average, but the seven deeper than 0.1 eV were 0.4 off and the worst 1.4; formation energies were 0.5 eV off for Schottky and Frenkel pairs, nearly all in halides, and a like calculation of neutral oxygen vacancies was 0.8 eV off."}, "notes": ["Charges from +1 to −1 were calculated, in a supercell of 48 atoms whose images lie 9.6 Å apart. There, at one mean-value k-point, away from Γ, VASP relaxed eleven defect structures with PBEsol, and then, with r²SCAN, the best at each charge that the defect held. A relaxation stops, often at its first step in the second functional, once it is predicted to gain under 4 meV more in the first or 8 meV in the second, and that gain is counted. One that runs out of steps may have up to 50 meV left. The size correction (after Kumagai and Oba) uses a static permittivity of 4.8 to 6.4 by axis.", "This Mg has its usual valence at a charge of +1, so at −1 the last electrons may be trapped on the host's atoms beside it, or lie in its own 3s shell. Only the nearest neighbours are listed, so longer bonds may be left out. HSE06 often makes so wide a gap too narrow, by a few tenths of an eV or, in the widest, by over 2 eV, so levels may lie further from one edge or both than is given, and one just inside the true gap may be missed. The edges' error also passes into the formation energies of charged states, and of those with a shallow or localised carrier.", "The remaining notes are on the crystal's structure and ground state.", "r²SCAN puts Cu's and Ag's filled d levels too high, so such a compound's gap is typically 0.6 to 1.1 eV too narrow, and can close."], "caution": "Some of these results are doubtful; see the notes after them.", "structure": {"cell": {"a": 3.788, "c": 16.377}, "sites": [["Cu", "3a", 0, 0, 0], ["C", "3a", 0, 0, 0.1862], ["N", "3a", 0, 0, 0.115], ["S", "3a", 0, 0, 0.2876]], "relaxed_in": "r²SCAN", "starting_structure": "a calculated one from the Materials Project"}, "values": {"host_band_gap_eV": 3.42, "stable_charges": [1, -1], "further_charges_may_be_stable": true, "transition_levels": [{"charges": "+1/-1", "above_valence_band_eV": 1.32, "below_conduction_band_eV": 2.1}], "formation_energy_with_fermi_level_at_valence_band_top_eV": {"+1": 0.43, "-1": 3.08}, "formation_energy_with_fermi_level_in_mid_gap_eV": 1.37, "growth_for_these_energies": {"chemical_potentials_from_elements_at_0_K_eV": {"Mg": -3.02, "Cu": -0.25}, "in_equilibrium_with": ["the phases into which the crystal would decompose, in its place", "solid CuS from our own calculations", "solid MgS from the Materials Project"]}}, "ground_state": {"method": "r²SCAN", "program": "our DFT code", "energy_above_hull_meV_per_atom": 286, "magnetic_order": "none"}, "notes_on_the_results": {"notes": ["Aligned by the mean electrostatic potential, HSE06's valence-band top lies 0.64 eV below r²SCAN's, and its conduction-band bottom 0.37 eV above r²SCAN's, whose gap is 2.41 eV with the supercell's settings. Unless it is said below, a deep level stays put while those edges move, so its depth changes by that edge's shift.", "The level (+1/−1) takes more than one electron at once, but there the charge 0 lies 0.02 eV higher with its hole self-trapped (and its self-interaction taken out), so near that a negative U isn't shown.", "At a charge of +1, it has 1 N at 1.97 Å and 3 S at 2.47 Å, where Cu had 1 N at 1.88 Å and 3 S at 2.31 Å. At a charge of −1, it has 1 N at 2.17 Å, 1 C at 2.24 Å and 3 S at 2.33 to 2.61 Å, where Cu had 1 N at 1.88 Å and 3 S at 2.31 Å, and lies 0.7 Å off the site, and one C atom has moved 1.4 Å off its site.", "By these energies the crystal can't form from N₂ at 1000 K and 1 bar (−1.03 eV for N), so, of the growths that its competing phases allow, the one that needs the least of that gas is taken, whether or not it is the best. These energies put the crystal 282 meV per atom above its competing phases of other formulas, so it is taken as level with them, which narrows the chemical potentials' range or fixes them.", "The following capture's numbers are only for information, and aren't settled, since one of its two states is never stable. At a charge of 0 the defect can capture an electron from the conduction-band bottom, which frees 2.12 eV. The atoms then move, by 3.9 amu^½ Å in mass-weighted distance, and give 0.24 eV to phonons, so the emission peaks at 1.88 eV. Of that relaxation, 0.10 eV is the correction for the cell's size, mostly for the ions' polarisation beyond it. The motion and its forces are only those within the cell. By the forces that set off that motion, the phonons' mean energy is 48 meV, and so the Huang–Rhys factor is 5.0. That makes the band 0.25 eV wide at half its height in the cold, and 0.29 eV at 300 K. The two states' parabolas cross 3.8 eV up, which is the classical barrier to capture without light. Any error in HSE06's gap passes into these energies. This capture is at the level (0/−1), 1.30 eV above the valence-band top and 2.12 eV below the conduction-band bottom. That isn't among the levels above, since the state at a charge of 0 misses being stable by 0.02 eV where it comes nearest. In that state the hole traps itself. 38% of its orbital is on one S, with 47% in all on two Cu nearby. The S's 2 bonds to Cu, of 2.15 Å, shorten by 0.01 Å, and its bond to Mg, of 2.33 Å, lengthens by 0.03 Å. The S moves 0.52 Å relative to those neighbours.", "At a charge of −1 at least one starting structure didn't settle, or rearranged the whole cell, and is left out.", "With the Fermi level at the valence-band top, the formation energy is 1.78 eV at a charge of 0. By these runs that charge is never stable.", "With the Fermi level less than 0.34 eV below the conduction-band bottom its energy is below zero, so it would form until it had pushed the Fermi level back. No growth is in equilibrium with so unstable a crystal. Its own atoms' chemical potentials are on average 0.28 eV higher than those that are used, and one element's may be many times that, which would shift the formation energies, but not the levels."]}, "run_times": {"this_property": ["Our DFT code, r²SCAN single point (4 atoms, 196 k-points): 5 s on 4 vCPUs (Intel Xeon Platinum 8259CL).", "Our DFT code, HSE06 single point with band energies (4 atoms, 196 k-points, bands at 1 k-point): 9 s on 16 vCPUs (AMD EPYC).", "Our DFT code, r²SCAN single point with band energies (4 atoms, 320 k-points, bands at 4 k-points): 3 s on 4 vCPUs (Intel Xeon 6975P-C).", "Our DFT code, r²SCAN DFPT Γ-point phonons, permittivity and Born charges with their ground state (4 atoms, 196 k-points, further k-points of its own for the field's response): 38 s on 4 vCPUs (Intel Xeon Platinum 8259CL).", "pydefect, finite-size charge corrections, 16 runs: 2 to 5 s each on 4 vCPUs, summing to 44 s.", "Its runs, timed or not, include those on the perfect crystal, and any on an element, but not those behind its hull of competing phases."]}}